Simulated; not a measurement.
{"formula": "Zr3Cr2Ga6", "space_group": "Pmmn", "property": "orbital make-up of the electronic states", "method": {"name": "r²SCAN, with Löwdin's projections of the states", "program": "our DFT code", "known_error": "In our tests on 61 crystals, our DFT code and VASP agreed within 0.05 eV on a centre and 1 point on a share nine times in ten, but another choice of orbitals often changes a share by 10 to 60% of itself, and typically moves a centre by 0.1 eV, or by 0.3 for an early metal's d and 0.7 for a metal's p."}, "notes": ["Our DFT code projects the states on free atoms' orbitals, made orthogonal by Löwdin's method, and our own script averages over energy, so counts and shares are approximate.", "A shell's centre is the mean energy of the middle 80% of its filled states, over all its element's atoms, and its marks are the means around their 10% and 90% points. Its count includes its share of the bonds, so a formally empty shell has one too.", "Energies are from the Fermi level, and states are counted down to −17 eV. A shell may have gaps between its marks, so its centre is a mean and needn't be a level. Weight in a distant band can pull a mark far out, and the centre too.", "Densities of states are of both spins, and are converged to about 5%, except beside narrow peaks and in dips. Those at the Fermi level are averaged over about 0.1 eV, so beside a steep edge they take in its tail.", "The rest of the states lies in shells that aren't named, such as most elements' outer s, or in no orbital, as between the atoms. Most metals' empty p shells aren't projected on, so their neighbours' counts and shares take in part of that weight.", "The remaining notes are on the crystal's structure and ground state.", "r²SCAN puts the magnetic metals Cr, Fe and Co too low in energy beside many of their compounds, so one that has been made can seem unstable, most of all where that element is among its competing phases.", "r²SCAN can give a metal moments that are too large, or that the real one lacks, and can choose the wrong order."], "values": {"filled_shells": {"Zr 4d": {"electrons_per_atom": 3.1, "centre_eV": -2.16, "lower_mark_eV": -5.9, "upper_mark_eV": -0.5}, "Cr 3d": {"electrons_per_atom": 5.0, "centre_eV": -2.22, "lower_mark_eV": -4.0, "upper_mark_eV": -0.9}, "Ga 4s": {"electrons_per_atom": 1.1, "centre_eV": -6.77, "lower_mark_eV": -9.9, "upper_mark_eV": -3.3}, "Ga 4p": {"electrons_per_atom": 2.2, "centre_eV": -3.24, "lower_mark_eV": -7.8, "upper_mark_eV": -1.1}}, "states_at_the_fermi_level_per_eV_per_atom": 0.51, "mean_states_per_eV_per_atom_in_ranges_from_the_fermi_level": {"−1.5 to 0 eV": 0.51, "−0.3 to 0 eV": 0.42, "0 to 0.3 eV": 0.51, "0 to 1.5 eV": 0.53}, "shares_at_the_fermi_level_percent": {"Zr 4d": 46, "Cr 3d": 25, "Ga 4p": 23, "Ga 4s": 3, "the rest": 4}, "states_at_the_fermi_level_per_eV_per_atom_of_its_element": {"Zr 4d": 0.86, "Cr 3d": 0.69, "Ga 4s": 0.027, "Ga 4p": 0.21}}, "structure": {"origin_choice": 2, "cell": {"a": 5.439, "b": 8.832, "c": 7.841}, "sites": [["Zr", "2a", 0.25, 0.25, 0.2369], ["Zr", "4e", 0.25, 0.5313, 0.6397], ["Cr", "4c", 0, 0, 0], ["Ga", "2a", 0.25, 0.25, 0.8739], ["Ga", "2b", 0.25, 0.75, 0.9165], ["Ga", "4e", 0.25, 0.5588, 0.2716], ["Ga", "4f", 0.0086, 0.25, 0.5538]], "relaxed_in": "r²SCAN", "starting_structure": "a calculated one from the Materials Project"}, "ground_state": {"method": "r²SCAN", "program": "our DFT code", "energy_above_hull_meV_per_atom": 27, "magnetic_order": "antiferromagnetic"}, "notes_on_the_results": {"notes": ["Within 1.5 eV of the Fermi level the density of states, per eV and atom and averaged over about 0.1 eV, is highest (0.88) at the lower end of that range. Within 1.5 eV of the Fermi level it is lowest (0.30) at −0.55 eV."]}, "run_times": {"this_property": ["Our DFT code, r²SCAN single point with density of states (22 atoms, 140 k-points, 864-point k-mesh for the density of states, spin-polarised): 13 min on 16 vCPUs (AMD EPYC)."]}}